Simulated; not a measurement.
{"formula": "CsUBr5", "space_group": "C2/c", "property": "effective masses", "method": {"name": "r²SCAN+U without spin–orbit coupling or phonons, as the bare bands' conductivity masses, averaged over each edge's carriers at 300 K", "program": "The DFT code and BoltzTraP2 26.3.1"}, "notes": ["A carrier's mass is the harmonic mean over directions.", "The distance to the next band is the least at one k-point, among the states within 0.1 eV of the edge.", "The moments are held in their order, which a real crystal may have lost at 300 K. Another order, even of nearly the same energy, can halve or double a heavy mass.", "Values are capped at 50 mₑ. A heavier mass is only rough, and the interpolation's noise can make it far too light.", "These masses can depend strongly on the U, and with the same U two codes differed by a quarter in one of our tests. Real carriers in such a crystal may hop as small polarons, which are left out.", "In reality an actinide's 5f bands are much changed by spin–orbit coupling and by correlation, which are left out, so the figures for any edge that is made of them are only a rough guide.", "Coordinates of k are in the reciprocal axes of the conventional cell.", "The remaining notes are on the crystal's structure and ground state.", "The ground state's moments on uranium are the spins alone, without the orbital moments that spin–orbit coupling brings. The real moments on uranium, and their order, may be quite different, or they may vanish.", "In our tests on UO₂, CeO₂ and CeF₃, the gap in r²SCAN+U was about 1 to 3 eV too narrow (against the measured gaps in Chen and Kaltsoyannis, J. Phys. Chem. C 126, 11426, 2022; Lukens et al., Chemical Science, 2023; and Itoh et al., Journal of Luminescence, 2009).", "With spin–orbit coupling a gap in r²SCAN+U is usually too narrow, so it needn't be nearer the real one than the gap without.", "r²SCAN+U can choose the wrong magnetic order, or give one to a crystal that really has none."], "caution": "Some of these results are doubtful; see the notes after them.", "values": {"electron_mass_mₑ": 34, "electron_masses_by_direction_mₑ": {"along b": 22, "along a": 23, "normal to the ab plane": "over 50"}, "electron_density_of_states_mass_mₑ": 13, "effective_density_of_conduction_states_at_300_K_per_cm3": 1.2e+21, "conduction_bottom_at": "zone-boundary point k = (0.5, 0.5, 0)", "distance_to_the_next_conduction_band_of_its_spin_eV": 0.21, "hole_mass_mₑ": 26, "hole_masses_by_direction_mₑ": {"along b": 20, "at 3° from a": 22, "at 3° from the normal to the ab plane": "over 50"}, "hole_density_of_states_mass_mₑ": 10, "effective_density_of_valence_states_at_300_K_per_cm3": 8.4e+20, "valence_top_at": "Γ", "distance_to_the_next_valence_band_of_its_spin_eV": 0.01}, "structure": {"cell": {"a": 13.325, "b": 7.971, "c": 11.728, "beta": 114.38}, "sites": [["Cs", "4e", 0, 0.5012, 0.25], ["U", "4a", 0, 0, 0], ["Br", "4e", 0, 0.0264, 0.25], ["Br", "8f", 0.1301, 0.2821, 0.0528], ["Br", "8f", 0.1779, 0.2057, 0.603]], "relaxed_in": "r²SCAN+U (U = 1 eV on uranium)", "starting_structure": "a calculated one from the Alexandria database"}, "ground_state": {"method": "r²SCAN+U", "program": "dft", "energy_above_hull_meV_per_atom": 39, "magnetic_order": "antiferromagnetic", "kind_of_order_is_decided_in_this_method": false}, "notes_on_the_results": {"notes": ["Electrons, whose edge lies at the zone-boundary point k = (0.5, 0.5, 0): 22.4 mₑ along b, 22.7 along a and 12000 normal to the ab plane, with a harmonic mean of 33.8. Their density-of-states mass, with all bands and valleys, is 13.1 mₑ. At the edge's own wavevector, the next band of its spin lies 0.25 eV higher. Among the states within 0.1 eV of the edge, that vertical distance falls to about 0.21 eV.", "Holes, whose edge lies at Γ: 19.7 mₑ along b, 22.2 at 3° from a and 57 at 3° from the normal to the ab plane, with a harmonic mean of 26.4. Their density-of-states mass, with all bands and valleys, is 10.4 mₑ. At the edge's own wavevector, the next band of its spin lies 0.13 eV lower. Among the states within 0.1 eV of the edge, that vertical distance falls to about 0.01 eV.", "The gap of these bands, 1.88 eV, is well under HSE06's, 3.18, so their edges may be other states than the real ones, or have other shapes.", "The remaining notes are on the crystal's structure and ground state.", "The crystal's relaxation moved far from the starting structure.", "The magnetic order is undecided, since the lowest states are too close to rank with confidence.", "The gap depends on the order: in r²SCAN+U and on the same k-points, another state, with a net moment of 2.0 μB per formula unit, has a gap that is 0.10 eV narrower."], "on_the_method": {"known_error": "We have no test on magnets or on bands as narrow as its electrons' and holes', whose masses depend strongly on the functional and the U, and whose real carriers often hop as small polarons."}}, "run_times": {"this_property": ["r²SCAN+U single point with band energies, 4 runs (14 atoms, 75 k-points, spin-polarised): from 58 s (bands at 50 k-points) to 8.1 min (bands at 320 k-points) on 16 vCPUs (Intel Xeon), summing to 15 min.", "BoltzTraP2, band interpolation and Boltzmann transport (14 atoms, 10 bands, 82 irreducible k-points): 3 s on 4 vCPUs (AMD EPYC).", "Together these used 4.0 vCPU-hours."]}}